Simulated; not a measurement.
{"material": "ZrO2 with Al on 12.5% of the cation sites and Nb on 12.5% of the cation sites, stress-free", "series": ["Fluorite oxides with 4 Al on cation sites and 4 Nb on cation sites, in a cell of 32 formula units, stress-free: the host changes", "ZrO2 with n Al on cation sites and n Nb on cation sites, in a cell of 32 formula units, stress-free: the number n changes", "ZrO2 with 4 X on cation sites and 4 Nb on cation sites, in a cell of 32 formula units, stress-free: the element X changes"], "method": "Plane-wave PAW DFT in our DFT code, with static nuclei, in a neutral periodic cell of 32 formula units, Zr24Al4Nb4O64. Structures were searched with the learned potential PET-MAD, which also proposed the steps, and relaxed on r²SCAN+rVV10's forces at the k-point (¼, ¼, ¼). Values in r²SCAN, PBEsol and LDA are each relaxed again in that functional, on its own lattice, and HSE06's are single points on the r²SCAN+rVV10 structures. Energies, gaps and charges are taken on four k-points that include Γ, after a search for lower electronic states, which also tries spin in the main method, and in the others if the gap is narrow. A gap is between the last filled and the first empty level there, a defect's included. The smooth cutoff is centred at 570 eV, or 510 eV in HSE06. The cell's edges are free and its angles held. The polar phase's long axis is a, its polar and spacer layers alternate along b, and its polar axis is c. Space groups are those of the pure oxides. The starting state was tested for a plateau by relaxing its atoms further, towards 0.001 eV/Å, and then its cell if they moved, and any fall of over 0.5 meV per formula unit was kept. The reversed states and any minimum on a route weren't tested so. The cations are in one fixed quasi-random arrangement. Coordinations are Hoppe's effective ones, with their weighted bond lengths. The dopants' and vacancies' sites aren't searched again in the reversed state, so it can differ in energy. Uniform reversal is a climbing elastic band on which the rows of anions along c are held in step, as is the ions' net shift along a and b. The atoms are otherwise free. A barrier is its top over the starting state. That top wasn't tested for a second unstable direction, so a lower way may lie beside it. The polarisation is half the charge that a reversal moves along c, by Berry phases. Those phases, and the images' and the reversed state's energies, are at (¼, ¼, ¼). The steepest slope is the field along c at which the band's own path would run downhill throughout. Nothing is relaxed in a field, so it only estimates the intrinsic coercive field. Real films switch by nuclei and moving walls, at lower fields. The free path holds no atoms, and its barrier depends on the cell's size. It was searched with PET-MAD, on which its way between the saddles rests. The other methods have only the saddle that is highest in the main one.", "known_errors": ["The checks against measurements give mean differences, for r²SCAN+rVV10 unless another method is named. Our marks were set beforehand. A value's is in brackets, and changes between compositions or stresses have to be within 50% of their size, with 80% going the right way.", "The polarisation by the tetragonal route, against spontaneous ones inferred from Y-doped HfO2 films: 12% off on 3 values (mark 20%). This met our marks.", "That polarisation, against √3 times the remanent one of (111) HfO2 films with Ce, Y or Zr: 2.1 times as large on 5 values (mark 20%); the changes are 46% off; 2 of 2 go the right way. This missed our marks. A remanent value counts only the part of a film that is polar and switches.", "The steepest slope of a uniform reversal's energy against its polarisation, on the route where it's least, against the coercive fields along c of (111) HfO2 films with Ce, Y or Zr: 7.7 times as large on 5 values (mark 50%). This missed our marks. Films switch by nuclei and moving walls.", "Barriers have no measured values. Other dopants weren't checked, nor the effects of vacancies or strain.", "VASP's r²SCAN+rVV10 differs by 4% on 22 barriers (of 74 meV per formula unit on average).", "In undoped crystals, on 24 barriers (of 106 meV per formula unit on average), the differences from the RPA are 5% for r²SCAN+rVV10, 7% for r²SCAN, 5% for PBEsol, 9% for LDA and 12% for HSE06.", "The free path is searched twice, the second time harder, and the lower sound one is kept. ", "Our DFT code warns that the Berry phases' mesh is coarse, but 2×2×4 k-points changed 15 polarisations by 0.3% at most.", "Another quasi-random arrangement of the dopants changed 48 uniform barriers by 11% on average, and 37 meV per formula unit at most."], "doubts": ["Some of these results are doubtful; see the notes after them."], "starting_state": {"r²SCAN+rVV10": {"a_b_c_A": [5.309, 4.976, 5.041], "volume_per_cation_site_A3": 33.29, "by_element": {"Al": {"coordination": 5.4, "bond_A": 1.927, "bader_charge_e": 2.6}, "Zr": {"coordination": 6.3, "bond_A": 2.123, "bader_charge_e": 2.69}, "Nb": {"coordination": 5.8, "bond_A": 2.007, "bader_charge_e": 2.87}, "O": {"coordination": 3.0, "bond_A": 2.077, "bader_charge_e": -1.35}}, "mean_anion_shifts_from_fluorite_A": {"tetragonal_along_a": 0.417, "polar_along_c": 0.206, "antipolar_along_c": 0.269}}, "gap_eV": {"r²SCAN+rVV10": 3.52, "HSE06": 4.62}}, "uniform_reversal": {"by the tetragonal structure": {"motion": "The threefold oxygens go back through their fluorite sites, and the same layers end polar.", "no_band_to_a_reversed_state": "In r²SCAN+rVV10 the reversed state distorted past our own limits for counting it as that phase, or changed its variant. It ended 0.35 Å rms from the pure polar phase, with 5 atoms over 0.7 Å from its sites, and 48% of the way to the tetragonal phase.", "HSE06_along_the_band": {"about": "The r²SCAN+rVV10 top is image 3, where the start is 0. HSE06 was run on each inner image whose r²SCAN+rVV10 energy over the start is positive and exceeds 80% of HSE06's at that top, and its highest counts as its top. Its own path wasn't relaxed.", "energy_by_image_meV_per_formula_unit": {"2": 2.8, "3": 3.5}}, "r²SCAN+rVV10": {"tetragonal_minimum": "a distorted one, in which only 62% of the Hf and Zr that could have eight bonds keep them", "anions'_mean_travel_against_the_cations_A": 0.185, "effective_charge_of_an_anion_over_that_travel_e": -1.92, "images": {"charge_switched_uC_per_cm2": [0.0, 5.6, 11.4, 15.7, 23.6, 29.3, 34.3], "energy_meV_per_formula_unit": [0.0, 2.4, 6.2, 7.0, 2.8, -2.3, -4.7], "largest_force_left_eV_per_A": 0.05}}, "top": {"r²SCAN+rVV10": {"a_b_c_A": [5.319, 4.999, 5.043], "volume_per_cation_site_A3": 33.52, "by_element": {"Al": {"coordination": 4.8, "bond_A": 1.887, "bader_charge_e": 2.59}, "Zr": {"coordination": 6.0, "bond_A": 2.113, "bader_charge_e": 2.69}, "Nb": {"coordination": 5.4, "bond_A": 1.984, "bader_charge_e": 2.87}, "O": {"coordination": 2.8, "bond_A": 2.059, "bader_charge_e": -1.35}}, "mean_anion_shifts_from_fluorite_A": {"tetragonal_along_a": 0.412, "polar_along_c": 0.122, "antipolar_along_c": 0.193}}, "gap_eV": {"r²SCAN+rVV10": 3.69, "HSE06": 4.8}}}, "with the layers changing roles": {"motion": "The spacer layers turn polar as the polar ones turn into spacers. Halfway is the Pbcn structure, or the tetragonal one where the antipolar shift vanishes.", "barrier_meV_per_formula_unit": {"r²SCAN+rVV10": 20.4, "HSE06": 20.7}, "another_way": "In r²SCAN+rVV10 this band keeps an antipolar shift halfway, as the Pbcn structure does. A second band to the same state, begun by the tetragonal structure, has a barrier of 20.4 meV per formula unit.", "polarisation_uC_per_cm2": {"r²SCAN+rVV10": 35.9, "r²SCAN": 32.2, "PBEsol": 37.9, "LDA": 44.8}, "steepest_slope_as_a_field_there_and_back_MV_per_cm": {"r²SCAN+rVV10": [5.8, 5.2], "r²SCAN": [4.0, 3.3]}, "reversed_state's_energy_meV_per_formula_unit": {"r²SCAN+rVV10": 5.3, "r²SCAN": 4.2, "PBEsol": 6.8, "LDA": 7.3}, "no_field": "In PBEsol and LDA the band takes another way, or is too irregular for one.", "antipolar_shift_near_halfway_A": {"r²SCAN+rVV10": 0.15, "r²SCAN": 0.28, "PBEsol": 0.07, "LDA": -0.01}, "r²SCAN+rVV10": {"anions'_mean_travel_against_the_cations_A": 0.384, "effective_charge_of_an_anion_over_that_travel_e": -1.94, "images": {"charge_switched_uC_per_cm2": [0.0, 2.5, 6.5, 11.9, 15.9, 21.6, 27.6, 41.9, 41.9, 47.9, 53.7, 58.8, 63.5, 67.9, 71.7], "energy_meV_per_formula_unit": [0.0, 0.7, 3.5, 8.8, 13.6, 17.4, 19.1, 20.4, 20.4, 20.5, 19.4, 16.6, 12.0, 7.5, 5.3], "largest_force_left_eV_per_A": 0.08}}, "top": {"r²SCAN+rVV10": {"a_b_c_A": [5.311, 5.012, 5.023], "volume_per_cation_site_A3": 33.43, "by_element": {"Al": {"coordination": 4.9, "bond_A": 1.904, "bader_charge_e": 2.6}, "Zr": {"coordination": 5.9, "bond_A": 2.111, "bader_charge_e": 2.69}, "Nb": {"coordination": 5.1, "bond_A": 1.971, "bader_charge_e": 2.87}, "O": {"coordination": 2.8, "bond_A": 2.059, "bader_charge_e": -1.35}}, "mean_anion_shifts_from_fluorite_A": {"tetragonal_along_a": 0.399, "polar_along_c": -0.048, "antipolar_along_c": 0.164}}, "gap_eV": {"r²SCAN+rVV10": 3.53, "HSE06": 4.65}}}, "across the cation planes": {"motion": "The threefold oxygens go on through a plane of cations, by the Pbcm structure. That moves charge the opposite way to the other two routes.", "no_band_to_a_reversed_state": "In r²SCAN+rVV10 the reversed state relaxed to a structure nearer to the tetragonal phase. It ended 0.30 Å rms from the pure tetragonal phase, with 0 atoms over 0.7 Å from its sites, and 26% of the way to the Pbcn phase."}}, "lowest_free_path_found": {"search": "PET-MAD relaxed 6 paths, towards 1 reversed state. The one that was kept, by its r²SCAN+rVV10 top, began as the route with the layers changing roles, taken as a moving front. It has 3 high summits in PET-MAD, of which r²SCAN+rVV10 refined 1.", "barrier_meV_per_formula_unit": {"r²SCAN+rVV10": 6.1, "r²SCAN": 4.3, "PBEsol": 7.2, "LDA": 8.1}, "r²SCAN+rVV10": {"barrier_eV_per_cell": 0.2, "barrier_over_the_lowest_uniform_one": 0.3, "rows_of_oxygen_at_the_top": {"under a fifth of the way": 0, "on their way": 2, "over four fifths of the way": 14}}, "top": {"r²SCAN+rVV10": {"a_b_c_A": [5.332, 5.0, 5.023], "volume_per_cation_site_A3": 33.48, "by_element": {"Al": {"coordination": 5.0, "bond_A": 1.905, "bader_charge_e": 2.6}, "Zr": {"coordination": 6.2, "bond_A": 2.119, "bader_charge_e": 2.69}, "Nb": {"coordination": 5.6, "bond_A": 1.989, "bader_charge_e": 2.88}, "O": {"coordination": 2.9, "bond_A": 2.069, "bader_charge_e": -1.35}}, "mean_anion_shifts_from_fluorite_A": {"tetragonal_along_a": 0.431, "polar_along_c": -0.155, "antipolar_along_c": 0.25}}, "gap_eV": {"r²SCAN+rVV10": 3.35}}}, "changes": {"from": "ZrO2, stress-free", "the barrier to uniform reversal with the layers changing roles, in meV per formula unit": "Not compared, as the two cases' bands pass by different structures halfway.", "the barrier on the lowest free path found, in meV per formula unit": {"r²SCAN+rVV10": -36.1, "r²SCAN": -36.5, "PBEsol": -34.4, "LDA": -30.2, "HSE06": -36.8, "methods_agree_on_the_sign": "yes", "note": "The two paths lead to different reversed states, by different routes, which the methods can rank differently. The two paths differ in kind, as only one has its rows in step at its top."}}, "r²SCAN+rVV10_structure_at_the_top_with_the_layers_changing_roles": {"cell_A": [[10.623, 0.0, 0.0], [0.0, 10.023, 0.0], [0.0, 0.0, 10.046]], "fractional_positions": {"Al": "0.0109 0.9954 0.0061; 0.4874 0.2606 0.2856; 0.5378 0.4900 0.5091; 0.7738 0.7494 0.0150", "Zr": "0.0057 0.0014 0.5152; 0.9932 0.2347 0.2523; 0.9941 0.2459 0.7742; 0.0039 0.4965 0.0144; 0.0059 0.4952 0.5184; 0.9854 0.7599 0.2524; 0.9883 0.7630 0.7728; 0.2377 0.0062 0.2709; 0.2445 0.9970 0.7680; 0.2696 0.2604 0.0302; 0.2689 0.2537 0.5181; 0.2341 0.4908 0.7690; 0.2639 0.7606 0.0114; 0.2498 0.7525 0.5154; 0.4992 0.0078 0.0251; 0.5139 0.0168 0.5047; 0.4917 0.2582 0.7697; 0.5049 0.5041 0.0331; 0.4930 0.7553 0.2800; 0.7391 0.9933 0.2586; 0.7313 0.9817 0.7855; 0.7574 0.2402 0.0073; 0.7621 0.2452 0.5103; 0.7600 0.7514 0.5165", "Nb": "0.2257 0.5129 0.2691; 0.4846 0.7362 0.7537; 0.7378 0.5007 0.2570; 0.7362 0.4968 0.7689", "O": "0.1597 0.1393 0.1355; 0.0978 0.1234 0.3774; 0.1670 0.1085 0.6186; 0.0787 0.0954 0.8711; 0.0909 0.3882 0.1580; 0.1723 0.3884 0.3998; 0.0947 0.3664 0.6458; 0.1455 0.3608 0.9009; 0.1558 0.6322 0.1287; 0.0778 0.6156 0.3678; 0.1673 0.6041 0.6161; 0.0768 0.6067 0.8657; 0.0773 0.8993 0.1449; 0.1448 0.8731 0.3941; 0.0960 0.8691 0.6455; 0.1476 0.8636 0.8943; 0.4244 0.1702 0.1344; 0.3549 0.1351 0.3757; 0.4103 0.1209 0.6359; 0.3387 0.1281 0.8901; 0.3371 0.4147 0.1570; 0.4323 0.3718 0.4211; 0.3389 0.3565 0.6719; 0.4030 0.3793 0.9117; 0.4172 0.6607 0.1165; 0.3265 0.6372 0.3597; 0.4285 0.6191 0.6136; 0.3302 0.6368 0.8652; 0.3343 0.9101 0.1253; 0.3926 0.8817 0.3976; 0.3408 0.8559 0.6531; 0.4091 0.8714 0.8845; 0.6644 0.1118 0.1170; 0.5987 0.1491 0.3758; 0.6641 0.1056 0.6227; 0.5899 0.1158 0.8767; 0.5836 0.3812 0.1756; 0.6800 0.4032 0.4084; 0.5924 0.3767 0.6445; 0.6499 0.3767 0.8958; 0.6658 0.6196 0.1198; 0.5856 0.6193 0.3863; 0.6718 0.6080 0.6297; 0.5692 0.6058 0.8595; 0.5735 0.8955 0.1705; 0.6474 0.8810 0.4055; 0.5895 0.8601 0.6555; 0.6578 0.8571 0.9236; 0.9138 0.1182 0.1044; 0.8484 0.1217 0.3709; 0.9179 0.1487 0.6143; 0.8317 0.1393 0.8560; 0.8359 0.3732 0.1533; 0.9201 0.3592 0.4008; 0.8391 0.3905 0.6515; 0.8948 0.3784 0.8982; 0.9049 0.6341 0.1094; 0.8303 0.6246 0.3633; 0.9165 0.6453 0.6164; 0.8153 0.6363 0.8689; 0.8200 0.8497 0.1561; 0.8981 0.8692 0.3993; 0.8450 0.8829 0.6512; 0.9016 0.8819 0.9135"}}, "notes_on_the_results": {"doubts": ["In PBEsol the band with the layers changing roles settled on another way than in r²SCAN+rVV10, so its top (24.3 meV per formula unit) isn't counted as this route's barrier.", "In LDA the band with the layers changing roles settled on another way than in r²SCAN+rVV10, so its top (22.5 meV per formula unit) isn't counted as this route's barrier."]}, "run_times": ["tighter r²SCAN+rVV10 relaxations of the phases in our DFT code, 10 runs (96 atoms): 38 to 182 s each on 8 vCPUs (AMD EPYC, Intel Xeon).", "one route's r²SCAN+rVV10 relaxations and elastic bands in our DFT code, with starts and steps from PET-MAD, 4 runs (96 atoms): 558 to 2,327 s each on 8 vCPUs (AMD EPYC).", "a search for paths with PET-MAD, and its r²SCAN+rVV10 saddles in our DFT code, 2 runs (96 atoms): 384 to 519 s each on 16 vCPUs (AMD EPYC).", "r²SCAN+rVV10 single points in our DFT code, with a search for lower electronic states and Bader charges (96 atoms): 836 s on 16 vCPUs (AMD EPYC).", "the phases, bands and saddle relaxed again in r²SCAN, in our DFT code, with steps from PET-MAD (96 atoms): 2,039 s on 8 vCPUs (AMD EPYC).", "tighter r²SCAN relaxations of the phases in our DFT code (96 atoms): 356 s on 8 vCPUs (Intel Xeon).", "r²SCAN single points in our DFT code, with a search for lower electronic states (96 atoms): 265 s on 16 vCPUs (AMD EPYC).", "the phases, bands and saddle relaxed again in PBEsol, in our DFT code, with steps from PET-MAD (96 atoms): 749 s on 8 vCPUs (AMD EPYC).", "tighter PBEsol relaxations of the phases in our DFT code (96 atoms): 128 s on 8 vCPUs (AMD EPYC).", "PBEsol single points in our DFT code, with a search for lower electronic states (96 atoms): 67 s on 16 vCPUs (AMD EPYC).", "the phases, bands and saddle relaxed again in LDA, in our DFT code, with steps from PET-MAD (96 atoms): 1,031 s on 8 vCPUs (AMD EPYC).", "tighter LDA relaxations of the phases in our DFT code (96 atoms): 86 s on 8 vCPUs (AMD EPYC).", "LDA single points in our DFT code, with a search for lower electronic states (96 atoms): 47 s on 16 vCPUs (AMD EPYC).", "HSE06 single points in our DFT code, with a search for lower electronic states (96 atoms): 58 s on one H200.", "r²SCAN+rVV10 single points in our DFT code, with a search for lower electronic states and Berry phases (96 atoms): 695 s on 16 vCPUs (AMD EPYC).", "r²SCAN single points in our DFT code, with a search for lower electronic states and Berry phases (96 atoms): 527 s on 16 vCPUs (AMD EPYC).", "PBEsol single points in our DFT code, with a search for lower electronic states and Berry phases (96 atoms): 117 s on 16 vCPUs (AMD EPYC).", "LDA single points in our DFT code, with a search for lower electronic states and Berry phases (96 atoms): 100 s on 16 vCPUs (AMD EPYC).", "r²SCAN+rVV10 single points in our DFT code, with a search for lower electronic states, 2 runs (96 atoms): 88 to 120 s each on 16 vCPUs (AMD EPYC).", "HSE06 single points in our DFT code, with a search for lower electronic states, 2 runs (96 atoms): 12 to 19 s each on one H100."]}